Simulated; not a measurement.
{"material": "amorphous C₃₇Si₃₂N₃₁ at 2.604 g/cm³", "family": "covalent amorphous films", "design": {"base": "Si", "second": "C", "second_percent": 37, "third": "N", "third_percent": 31, "fourth": null, "fourth_percent": 0, "packing": 86}, "nominal_atomic_percent": {"C": 37.0, "N": 31.0, "Si": 32.0}, "method": "One cell of this glass, which learned potentials quenched from the melt and DFT then relaxed. One cell's values scatter about the glass's. Springs hindered gas molecules from forming while it was hot, and where there is Si they also hinder any O from bonding to C or H. The density is an input. So fast a quench leaves far more dangling bonds than a real film has, and the composition may really crystallise or unmix. VASP then calculated the cells in r²SCAN+rVV10 at one k-point, without spin. A cell counts as relaxed if no force is over 0.15 eV/Å. A learned potential proposes how the ions follow a strain or a field, and directions in which it slides are pinned. That can leave one cell's modulus a fifth too high. The moduli are Voigt's averages, an upper bound. Neighbours are counted within 0.4 Å of the sum of their covalent radii but not across four-membered rings, and their means are over the atoms other than hydrogen. The mean bond length averages each kind of bond's median, and leaves out bonds to hydrogen. The formation energy is from the elements' crystals and molecules, whose runs had their own cutoff and k-meshes, with no correction. The electrons' responses are plain r²SCAN's. The spectrum is of independent electrons on a finer mesh, with the empty bands raised by HSE06's shift. The index is at 633 nm, from ε∞ in a finite field, with that spectrum's dispersion. A defect's absorption can pull a cell's index below √ε∞.", "check_against_measurements": {"summary": "Against measurements on deposited films, at their measured densities, this method's mean error, and its root-mean-square error in a change, were: Young's modulus 15% high and 31% (9 cases, and 4 with no value); index 31% high and 76% (10 cases, and 7 with no value); dielectric constant κ 4% low and 23% (13 cases, and 1 with no value). Over amorphous materials of all sorts, they were 1% high and 2% for 50 bond lengths, and 1% high and 13% for 53 coordination numbers. The index did no better than predicting no change. No formation energy or thermal conductivity was compared.", "properties": {"Young's modulus": {"bar": "missed, with an error in a change of 31%, against a bar of 22% and 143% for predicting no change", "least_change_taken_as_resolved": "37%"}, "dielectric constant κ": {"bar": "missed, with an error in a change of 23%, against a bar of 15% and 40% for predicting no change", "least_change_taken_as_resolved": "27%"}, "mean bond length": {"bar": "missed, with an error in a change of 2.7% among films, against a bar of 2% and 22% for predicting no change", "least_change_taken_as_resolved": "4%"}, "mean coordination number": {"bar": "missed, with an error in a change of 13% (15% among films), against a bar of 10% and 69% for predicting no change", "least_change_taken_as_resolved": "17%"}}, "failed": {"refractive index": "an error in a change of 76%, against a bar of 3.5% and 18% for predicting no change"}}, "atoms_in_the_cell": {"C": 38, "N": 32, "Si": 33}, "density_g_per_cm3": 2.604, "youngs_modulus_gpa": 216.727, "mean_coordination": 3.301, "mean_bond_length_angstrom": 1.707, "formation_energy_ev_per_atom": -0.249, "pressure_gpa": -2.916, "bulk_modulus_gpa": 133.773, "shear_modulus_gpa": 88.102, "failures": [], "structure_from_the_learned_potential": {"cubic_cell_side_angstrom": 10.531, "positions_angstrom": {"C": [[4.266, 9.45, 6.889], [9.523, 6.302, 9.892], [0.709, 7.958, 3.657], [8.688, 3.735, 7.327], [7.915, 0.779, 9.248], [2.735, 7.213, 4.481], [3.365, 8.886, 5.993], [1.123, 4.386, 5.581], [8.761, 4.157, 8.792], [3.943, 4.877, 7.09], [8.086, 2.679, 6.726], [4.253, 1.446, 2.557], [7.907, 5.207, 0.997], [1.582, 9.591, 1.259], [2.819, 5.653, 7.198], [3.239, 0.763, 2.194], [1.317, 7.225, 8.081], [9.936, 5.648, 7.445], [5.055, 4.013, 10.138], [10.163, 4.321, 5.333], [5.648, 9.024, 6.57], [0.659, 2.14, 9.15], [0.632, 6.254, 7.198], [1.964, 9.164, 5.674], [2.733, 6.654, 8.17], [1.623, 8.131, 4.688], [9.502, 3.611, 4.106], [1.177, 2.817, 10.164], [8.621, 2.638, 3.72], [8.61, 6.321, 0.469], [8.671, 3.383, 10.02], [1.545, 5.376, 6.476], [9.478, 4.654, 6.583], [2.038, 0.209, 1.905], [3.781, 7.685, 5.195], [4.439, 5.169, 10.352], [8.187, 3.845, 0.718], [9.352, 5.432, 8.8]], "N": [[8.233, 6.05, 3.529], [6.914, 6.733, 6.032], [2.761, 6.799, 1.602], [1.512, 3.398, 0.64], [9.164, 9.02, 1.986], [3.426, 1.794, 7.795], [10.408, 9.97, 6.864], [4.011, 8.177, 10.256], [5.6, 2.937, 9.942], [3.777, 2.753, 4.954], [0.791, 5.277, 2.701], [7.1, 8.836, 10.403], [6.774, 1.313, 1.406], [5.785, 6.912, 8.539], [4.808, 4.084, 6.985], [8.202, 8.546, 7.796], [5.354, 9.43, 1.849], [1.331, 2.575, 3.331], [6.51, 0.689, 4.164], [5.053, 0.171, 9.69], [6.475, 8.143, 4.013], [8.957, 8.494, 4.973], [9.896, 9.144, 9.888], [10.495, 0.148, 3.935], [3.417, 4.301, 2.539], [7.922, 0.237, 6.189], [10.024, 1.032, 1.118], [5.78, 1.31, 6.781], [1.334, 1.605, 6.066], [2.119, 10.289, 8.346], [6.175, 3.726, 2.864], [5.415, 6.33, 2.371]], "Si": [[9.503, 1.73, 10.023], [1.291, 9.09, 7.437], [7.513, 2.728, 2.136], [6.698, 7.709, 7.479], [6.284, 1.369, 10.227], [0.568, 1.18, 2.594], [5.565, 7.667, 5.35], [2.403, 8.099, 0.511], [8.905, 9.349, 6.46], [0.78, 0.101, 5.484], [1.774, 6.671, 2.983], [9.804, 5.255, 3.519], [1.972, 2.821, 4.972], [7.962, 7.983, 1.179], [3.875, 0.129, 8.279], [7.816, 7.259, 4.677], [6.221, 10.501, 5.718], [0.352, 7.614, 9.736], [5.362, 9.235, 0.071], [7.908, 1.72, 5.088], [4.338, 6.764, 9.265], [7.397, 1.305, 7.565], [8.254, 9.418, 9.294], [5.828, 0.427, 2.569], [4.462, 2.39, 6.564], [4.04, 5.639, 1.557], [1.73, 1.418, 7.821], [6.832, 5.34, 2.513], [4.506, 3.166, 3.293], [10.287, 9.823, 0.895], [6.077, 7.946, 2.412], [1.743, 3.879, 2.265], [9.84, 9.058, 3.563]]}}, "structure_relaxed_by_dft": {"cubic_cell_side_angstrom": 10.531, "positions_angstrom": {"C": [[4.262, 9.444, 6.913], [9.554, 6.305, 9.888], [0.731, 7.988, 3.628], [8.72, 3.733, 7.337], [7.919, 0.776, 9.278], [2.759, 7.24, 4.444], [3.39, 8.893, 5.976], [1.162, 4.414, 5.566], [8.762, 4.157, 8.77], [3.969, 4.909, 7.091], [8.151, 2.643, 6.721], [4.243, 1.472, 2.565], [7.869, 5.235, 0.953], [1.579, 9.586, 1.233], [2.82, 5.661, 7.204], [3.198, 0.833, 2.148], [1.335, 7.258, 8.08], [9.99, 5.637, 7.453], [5.044, 4.004, 10.122], [10.148, 4.398, 5.283], [5.653, 9.014, 6.622], [0.648, 2.139, 9.153], [0.645, 6.301, 7.158], [1.988, 9.172, 5.648], [2.739, 6.662, 8.186], [1.66, 8.155, 4.639], [9.499, 3.567, 4.067], [1.165, 2.848, 10.151], [8.62, 2.593, 3.705], [8.573, 6.331, 0.436], [8.692, 3.386, 10.034], [1.57, 5.416, 6.448], [9.521, 4.643, 6.599], [2.058, 0.198, 1.903], [3.798, 7.69, 5.193], [4.421, 5.155, 10.348], [8.184, 3.858, 0.7], [9.413, 5.42, 8.804]], "N": [[8.207, 6.018, 3.524], [6.91, 6.733, 6.042], [2.725, 6.789, 1.569], [1.45, 3.456, 0.624], [9.142, 8.997, 1.993], [3.432, 1.816, 7.794], [10.421, 9.933, 6.86], [4.012, 8.168, 10.266], [5.589, 2.927, 9.942], [3.782, 2.759, 4.949], [0.759, 5.281, 2.703], [7.069, 8.83, 10.41], [6.735, 1.317, 1.432], [5.797, 6.861, 8.559], [4.824, 4.105, 6.946], [8.205, 8.516, 7.814], [5.325, 9.431, 1.865], [1.334, 2.572, 3.332], [6.492, 0.663, 4.2], [5.044, 0.166, 9.7], [6.483, 8.138, 4.018], [8.968, 8.449, 4.976], [9.88, 9.13, 9.894], [10.468, 0.145, 3.955], [3.39, 4.31, 2.518], [7.936, 0.195, 6.204], [10.033, 1.015, 1.139], [5.787, 1.313, 6.812], [1.332, 1.601, 6.071], [2.121, 10.307, 8.323], [6.165, 3.742, 2.841], [5.388, 6.345, 2.359]], "Si": [[9.5, 1.707, 10.047], [1.324, 9.076, 7.419], [7.508, 2.73, 2.139], [6.701, 7.681, 7.5], [6.275, 1.355, 10.246], [0.583, 1.158, 2.625], [5.571, 7.675, 5.364], [2.398, 8.12, 0.509], [8.917, 9.302, 6.47], [0.787, 0.098, 5.492], [1.76, 6.659, 2.969], [9.794, 5.251, 3.581], [1.964, 2.837, 4.994], [7.941, 7.978, 1.172], [3.878, 0.149, 8.283], [7.81, 7.226, 4.676], [6.224, 10.484, 5.758], [0.361, 7.615, 9.74], [5.342, 9.237, 0.083], [7.952, 1.676, 5.1], [4.343, 6.757, 9.272], [7.428, 1.304, 7.575], [8.24, 9.409, 9.299], [5.785, 0.431, 2.613], [4.472, 2.395, 6.559], [4.016, 5.647, 1.547], [1.732, 1.434, 7.819], [6.819, 5.36, 2.498], [4.493, 3.177, 3.27], [10.284, 9.795, 0.901], [6.048, 7.956, 2.429], [1.714, 3.892, 2.269], [9.826, 9.047, 3.57]]}}, "run_times": ["melt and quenches on learned NEPs in LAMMPS, and an anneal on PET-MAD-S 1.6, 6 runs (97 to 103 atoms): 3,397 to 5,916 s each on 4 vCPUs (AMD EPYC).", "r²SCAN+rVV10 relaxation in VASP, 6 runs (97 to 103 atoms): 253 to 1,750 s each on 16 vCPUs (AMD EPYC, Intel Xeon).", "r²SCAN response to a field in VASP, with no result, 3 runs: 46 to 92 s each on 16 vCPUs (AMD EPYC, Intel Xeon).", "r²SCAN+rVV10 elastic constants in VASP, 6 runs (97 to 103 atoms): 630 to 2,008 s each on 16 vCPUs (AMD EPYC, Intel Xeon).", "HSE06 levels in VASP, 4 runs (97 to 103 atoms): 79 to 771 s each on 16 vCPUs (AMD EPYC, Intel Xeon).", "r²SCAN optical spectrum in VASP, 4 runs (97 to 103 atoms): 459 to 1,199 s each on 16 vCPUs (AMD EPYC).", "r²SCAN response to a field in VASP (103 atoms): 1,562 s on 16 vCPUs (Intel Xeon).", "a step, with no result: 12,574 s on 16 vCPUs (AMD EPYC).", "r²SCAN+rVV10 force constants in VASP (103 atoms): 668 s on 16 vCPUs (AMD EPYC)."]}